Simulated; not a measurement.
{"formula": "LaCoGe3", "space_group": "I4mm", "property": "relaxed structure and ground state", "method": {"name": "LAK", "program": "VASP 6.6.1", "in_general": "The crystal is relaxed with density functional theory in VASP, a plane-wave PAW code, using LAK, a meta-GGA functional, with spin. DFT starts from a learned potential's guess (PET-MAD or PET-OMat) where that lies near the starting structure, and from the starting structure too where the guess goes far. A few collinear magnetic orders are tried wherever a moment survives, and the relaxation keeps the starting symmetry unless such an order lowers it. All this is at 0 K, for perfectly ordered crystals, without zero-point energy, spin–orbit coupling, a Hubbard U or long-range dispersion forces. VASP gives the energies, forces and stresses, and our own optimiser moves the atoms and the cell, with the stress corrected for the finite cutoff."}, "values": {"volume_Å3_per_atom": 19.31, "density_g_per_cm3": 7.15, "formation_energy_eV_per_atom": -0.376, "band_gap_eV": 0.0, "magnetic_order": "none"}, "structure": {"cell": {"a": 4.397, "c": 9.99}, "sites": [["La", "2a", 0, 0, 0], ["Co", "2a", 0, 0, 0.3339], ["Ge", "2a", 0, 0, 0.5669], ["Ge", "4b", 0, 0.5, 0.2413]], "relaxed_in": "LAK", "starting_structure": "a measured one from the Crystallography Open Database", "before_relaxation": {"space_group": "I4mm", "cell": {"a": 4.35, "c": 9.868}, "sites": [["La", "2a", 0, 0, 0], ["Co", "2a", 0, 0, 0.3361], ["Ge", "2a", 0, 0, 0.5659], ["Ge", "4b", 0, 0.5, 0.2353]]}}, "measured": ["Measured at an unlisted temperature: a = 4.350 Å and c = 9.868 Å (Pecharsky et al., Physical Review B 47, 11839, 1993; COD 1527923). The relaxed volume is 3.4% larger. In the measured cell, the relaxed fractional coordinates put every atom within 0.05 Å of its measured place."], "notes_on_the_results": {"notes": ["Relaxed LaCoGe₃: space group I4mm, 5 atoms in the primitive cell, 19.31 Å³ per atom, 7.15 g/cm³", "Neighbours: La has 12 Ge (4 at 3.18, 4 at 3.26 and 4 at 3.39 Å) and 5 Co (1 at 3.34 and 4 at 3.52 Å). Co has 5 Ge (1 at 2.33 and 4 at 2.39 Å) and 5 La (1 at 3.34 and 4 at 3.52 Å). Ge1 has 1 Co at 2.33 Å, 4 Ge at 2.81 Å and 4 La at 3.18 Å. Ge2 has 2 Co at 2.39 Å (134° apart), 6 Ge (2 at 2.81 and 4 at 3.11 Å) and 4 La (2 at 3.26 and 2 at 3.39 Å).", "Formation energy: −0.376 eV per atom, from double hcp La (space group P6_3/mmc, antiferromagnetic in LAK, unlike the real metal), ferromagnetic fcc Co (space group Fm-3m; LAK puts this form 66 meV per atom lower than hcp Co) and Ge (space group Fd-3m).", "Magnetism: no moments. No lower state came from starting with parallel spins.", "Band gap (LAK): none, so it is a metal. The density of states at the Fermi level, averaged over about 0.1 eV, is 0.36 per eV per atom."]}, "run_times": {"this_calculation": ["VASP, LAK single point, 4 runs (5 atoms): from 2.3 min (245 k-points, light settings) to 4.4 min (512 k-points) on 4 vCPUs (AMD EPYC), summing to 13 min.", "The learned potential PET-OMat, finite-difference Hessian to precondition DFT's relaxation (5 atoms): 10 s on 4 vCPUs (AMD EPYC).", "VASP, LAK relaxation (5 atoms, 200 k-points, 4 steps): 7.8 min on 4 vCPUs (AMD EPYC).", "VASP, LAK single point with band energies (5 atoms, 512 k-points, bands at 114 k-points): 4.4 min on 16 vCPUs (AMD EPYC).", "Together these used 2.6 vCPU-hours."]}}